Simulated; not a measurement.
{"formula": "LaSeS", "space_group": "P2_1/c", "property": "effective masses", "method": {"name": "r²SCAN without spin–orbit coupling or phonons, as the bare bands' conductivity masses, averaged over each edge's carriers at 300 K", "program": "The DFT code and BoltzTraP2 26.3.1"}, "notes": ["A carrier's mass is the harmonic mean over directions.", "The distance to the next band is the least at one k-point, among the states within 0.1 eV of the edge.", "Spin–orbit coupling splits a degenerate valence top, and can make the holes' density-of-states mass lighter.", "Coordinates of k are in the reciprocal axes of the conventional cell."], "caution": "Some of these results are doubtful; see the notes after them.", "values": {"electron_mass_mₑ": 0.43, "electron_masses_by_direction_mₑ": {"along c": 0.38, "along b": 0.39, "along a": 0.56}, "electron_density_of_states_mass_mₑ": 0.43, "effective_density_of_conduction_states_at_300_K_per_cm3": 7.1e+18, "conduction_bottom_at": "Γ", "distance_to_the_next_conduction_band_eV": 1.03, "hole_mass_mₑ": 0.22, "hole_masses_by_direction_mₑ": {"along c": 0.11, "along b": 0.23, "along a": 14}, "hole_density_of_states_mass_mₑ": 1.8, "effective_density_of_valence_states_at_300_K_per_cm3": 5.9e+19, "valence_top_at": "zone-boundary point k = (0.5, 0.5, −0.5)", "distance_to_the_next_valence_band_eV": 0.0}, "structure": {"cell": {"a": 8.403, "b": 4.189, "c": 8.397, "beta": 90.19}, "sites": [["La", "4e", 0.2142, 0.2162, 0.3724], ["Se", "4e", 0.4976, 0.6779, 0.3829], ["S", "4e", 0.1336, 0.7389, 0.126]], "relaxed_in": "r²SCAN", "starting_structure": "a calculated one from the Materials Project"}, "ground_state": {"method": "r²SCAN", "program": "dft", "energy_above_hull_meV_per_atom": 0, "magnetic_order": "none"}, "notes_on_the_results": {"notes": ["Two bands meet at the valence top, to within 5 meV.", "The gap of these bands, 0.11 eV, is well under HSE06's with spin–orbit coupling, 0.30, so a light band's mass is probably too light.", "The remaining notes are on the crystal's structure and ground state.", "In r²SCAN, a gap as narrow as this crystal's is often half the real one, or less."], "on_the_method": {"known_error": "These bands' gap is far from HSE06's, which our tests don't cover, and a light band's mass can then be off by a factor of two or more."}}, "run_times": {"this_property": ["r²SCAN single point with band energies, 6 runs (12 atoms, 72 k-points): from 11 s (bands at 59 k-points) to 27 s (bands at 320 k-points) on 16 vCPUs (AMD EPYC), summing to 1.8 min.", "r²SCAN single point with band energies (12 atoms, 72 k-points, bands at 1 k-point): 14 s on 4 vCPUs (AMD EPYC).", "BoltzTraP2, band interpolation and Boltzmann transport (12 atoms, 3 bands, 809 irreducible k-points): 34 s on 4 vCPUs (AMD EPYC).", "Together these used 32 vCPU-minutes."]}}